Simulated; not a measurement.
{"formula": "HfCo2P2", "space_group": "I4/mmm", "property": "plasma frequency and Fermi velocity", "method": {"name": "r²SCAN", "program": "The DFT code and BoltzTraP2 26.3.1", "known_error": "In our tests on 28 metals, its plasma frequencies missed the measured ones by 13% in the median and were mostly too high, most of all in the magnets Fe and FeSn, at 1.7 and 2.6 times the measured."}, "notes": ["BoltzTraP2 interpolated the bands from 165 irreducible k-points. The sums over the Fermi surface are at 300 K, without spin–orbit coupling. The plasma frequency is Drude's, unscreened. All electrons are taken to have one mean free path λ, which isn't calculated. Correlations that make electrons heavier are left out.", "These are the figures of the magnetic order that is given, and can change much with that order.", "The remaining notes are on the crystal's structure and ground state.", "r²SCAN puts the magnetic metals Cr, Fe and Co too low in energy beside many of their compounds, so one that has been made can seem unstable, most of all where that element is among its competing phases.", "r²SCAN can give a metal moments that are too large, or that the real one lacks, and can choose the wrong order."], "structure": {"cell": {"a": 3.679, "c": 9.204}, "sites": [["Hf", "2a", 0, 0, 0], ["Co", "4d", 0, 0.5, 0.25], ["P", "4e", 0, 0, 0.379]], "relaxed_in": "r²SCAN", "starting_structure": "a calculated one from the Alexandria database"}, "values": {"plasma_frequency_eV": 2.77, "rms_fermi_velocity_1e5_m_per_s": 4.57, "resistivity_times_mean_free_path_1e-16_ohm_m2": 30.4, "lowest_plasma_frequency_eV": 2.49, "highest_plasma_frequency_eV": 3.25, "resistivity_times_mean_free_path_along_best_axis_1e-16_ohm_m2": 23.0, "resistivity_times_mean_free_path_along_worst_axis_1e-16_ohm_m2": 36.4}, "ground_state": {"method": "r²SCAN", "program": "dft", "energy_above_hull_meV_per_atom": 61, "magnetic_order": "antiferromagnetic"}, "notes_on_the_results": {"notes": ["The plasma frequency is 2.49 eV in the ab plane and 3.25 along c, with a root mean square of 2.77. On their own k-mesh, these sums have 0.17 states per eV and atom at the Fermi level.", "The resistivity times λ is 36.4 × 10⁻¹⁶ Ω m² in the ab plane and 23.0 along c, with a harmonic mean of 30.4."]}, "run_times": {"this_property": ["r²SCAN single point with band energies, 3 runs (10 atoms, 784 k-points, spin-polarised): from 9 s (bands at 72 k-points) to 19 s (bands at 165 k-points) on 16 vCPUs, summing to 46 s.", "BoltzTraP2, band interpolation and Boltzmann transport, 2 runs (10 atoms, 10 bands): 5 s (72 irreducible k-points) and 5 s (165 irreducible k-points) on 4 vCPUs (Intel Xeon).", "Together these used 13 vCPU-minutes."]}}